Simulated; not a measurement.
{"formula": "RbF", "space_group": "Fm-3m", "property": "a first look at the phonon spectrum and its stability", "method": {"name": "harmonic phonons in a learned potential, starting from the crystal as relaxed in r²SCAN", "program": "the learned potential PET-MAD", "settings": {"potential": "PET-MAD"}, "run_in": "PET-MAD", "by_quantity": ["standard entropy: PET-MAD, harmonic, on a structure that the potential relaxed and DFT didn't, at 298 K", "heat capacity: PET-MAD, harmonic, at constant volume, on a structure that the potential relaxed and DFT didn't, at 298 K", "highest phonon at Γ without LO–TO splitting: PET-MAD, harmonic, on a structure that the potential relaxed and DFT didn't"], "in_general": "The potential, and not DFT, relaxes the crystal. Force constants come from moving each atom in a supercell. A potential has no electric fields or spins, so the LO–TO splitting is missing. In PET-MAD, 14 of 217 non-magnetic crystals known at room temperature have imaginary modes, and nine in ten of the stable ones' entropies lie within 8% of measured ones (CRC Handbook; Robie and Hemingway, 1995). The potential gives the forces, and no DFT is run. Our own scripts relax the crystal, and find the force constants and frequencies at the calculated wavevectors. phonopy interpolates, and the scripts sum over its modes."}, "notes": ["Harmonic phonons in the learned potential PET-MAD, which learned r²SCAN, from moving each atom in a supercell at least 19 Å across. The potential itself relaxed the crystal, to 22.22 Å³ per atom, and every value here is for that structure, which DFT didn't relax. The potential has no electric fields, so a polar insulator's LO–TO splitting is missing, and the top of its spectrum may be too low.", "Dispersion: every mode's frequency in cm⁻¹ along three lines from Γ, in the reciprocal axes of the conventional cell, up to the wave that doubles the primitive cell. A point with * is interpolated."], "structure": {"cell": {"a": 5.636}, "sites": [["Rb", "4a", 0, 0, 0], ["F", "4b", 0.5, 0.5, 0.5]], "relaxed_in": "r²SCAN", "starting_structure": "a measured one from the Crystallography Open Database"}, "values": {"has_no_imaginary_phonon_by_a_learned_potential": true, "lowest_optical_phonon_at_Γ_(negative_if_imaginary)_by_a_learned_potential_in_cm⁻¹": 161, "highest_phonon_at_Γ_without_the_LO_shift_by_a_learned_potential_in_cm⁻¹": 161, "lowest_phonon_among_the_waves_that_double_the_cell_(negative_if_imaginary)_by_a_learned_potential_in_cm⁻¹": 53, "most_imaginary_phonon_(negative_or_0_if_there_is_none)_by_a_learned_potential_in_cm⁻¹": 0, "top_of_the_phonon_spectrum_by_a_learned_potential_in_cm⁻¹": 265, "mean_phonon_frequency_by_a_learned_potential_in_cm⁻¹": 132, "ratio_of_the_lowest_phonon_gap's_upper_edge_to_its_lower_(1_if_there_is_no_gap)_by_a_learned_potential": 1.22, "zero-point_energy_by_a_learned_potential_in_meV_per_atom": 24.6, "vibrational_entropy_at_298_K_by_a_learned_potential_in_J/(K·mol_of_atoms)": 39.6, "harmonic_heat_capacity_at_298_K_by_a_learned_potential_in_J/(K·mol_of_atoms)": 24.0}, "notes_on_the_results": {"notes": ["Stability: no mode is imaginary at the wavevectors that were calculated, and the interpolation finds none between them, though it can miss a weak instability to a uniform strain.", "At Γ the optical modes are at 161 (×3) cm⁻¹. The whole spectrum's top is 265 cm⁻¹.", "On the zone's boundary, where a wave doubles the cell, the lowest mode at each point is 53 cm⁻¹ at X and 75 cm⁻¹ at L. The softest has 82% of its kinetic energy on Rb and 18% on F, and moves the atoms mostly across the wavevector.", "Branches, with each element's share of their kinetic energy: 3 from 0 to 130 cm⁻¹ (92% Rb); 3 from 159 to 265 cm⁻¹ (92% F). The gap between them is 29 cm⁻¹ wide, and the frequency of its upper edge is 1.22 times that of its lower edge.", "The mean frequency is 132 cm⁻¹. By element it is 88 for Rb and 176 for F. At 298 K the root-mean-square displacement along one axis is 0.131 Å for Rb and 0.144 Å for F.", "The zero-point energy is 24.6 meV per atom, and the vibrational free energy, with it, is −42 meV per atom at 298 K, −195 at 600 K and −459 at 1000 K. At 298 K the entropy is 39.6 and the heat capacity at constant volume 24.0 J/(K·mol of atoms), which is 96% of 3R. These leave out anharmonicity, thermal expansion and any part of the electrons or spins.", "Along (ζ, 0, 0), ζ = 0: 0 (×3), 161 (×3); ζ = 1/4*: 28 (×2), 57, 166 (×2), 225; ζ = 1/2: 39 (×2), 102, 164 (×2), 232; ζ = 3/4*: 50 (×2), 116, 164 (×2), 197; ζ = 1: 53 (×2), 110, 166 (×2), 182.", "Along (ζ, ζ, 0), ζ = 0: as above; ζ = 1/4: 32, 50, 70, 160, 163, 260; ζ = 1/2: 68, 75, 111, 160, 170, 234; ζ = 3/4: 67, 96, 98, 164, 178, 193; ζ = 1: 53 (×2), 110, 166 (×2), 182.", "Along (ζ, ζ, ζ), ζ = 0: as above; ζ = 1/8*: 31 (×2), 43, 163 (×2), 224; ζ = 1/4*: 54 (×2), 79, 163 (×2), 265; ζ = 3/8*: 69 (×2), 117, 161 (×2), 251; ζ = 1/2: 75 (×2), 130, 160 (×2), 248."]}, "run_times": {"this_calculation": ["The learned potential PET-MAD, relaxation, and finite-displacement phonons in a supercell (256 atoms, 12 displacements): 26 s on 4 vCPUs (AMD EPYC).", "phonopy, phonon spectrum and thermal properties from given force constants (2 atoms): 2 s on 4 vCPUs (AMD EPYC).", "phonopy, phonon dispersion from given force constants (2 atoms): 2 s on 4 vCPUs (AMD EPYC).", "Together these used 2.0 vCPU-minutes."]}}